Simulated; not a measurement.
{"film": "Ir", "face": "Ir(211)", "precursor": "Ir(CH2CHCHCH2)Cp", "co_reactants": ["CH3OH"], "abbreviations": {"CpH": "cyclopentadiene, C5H6", "Cp": "cyclopentadienyl, C5H5"}, "about": "A calculated cycle of thermal atomic layer deposition (ALD), in growth on one face of the film itself, so it says nothing of nucleation on another material. Its values are calculated, and use a measurement only where they say so. The precursor and the process may never have been tried, and volatility wasn't calculated. * marks an adsorbed species, (g) a gas and (s) a solid. Formulas show which atoms are joined, and no multiple bonds.", "caveat": "In rev-vdW-DF2's tests of this slab with Cl, CO and an adatom, a finer k-mesh than the energies' moved an energy of adsorption by up to 0.008 eV (0.4%), a wider cell (where the site was the same) by 0.009 eV (0.5%), and more held layers by 0.02 eV (1.2%), where the percentages are of those energies' mean size.", "series": ["Thermal ALD on Ir(211) with CH3OH, in which the metal's precursor changes", "Thermal ALD on Ir(211) from Ir(CH2CHCHCH2)Cp, in which the co-reactant changes", "Thermal ALD from Ir(CH2CHCHCH2)Cp and CH3OH, in which the film or its face changes"], "conditions": "Ir(CH2CHCHCH2)Cp at 10 Pa for 2 s, then CH3OH at 100 Pa for 10 s, each followed by 5 s in vacuum.", "method": {"slab": "The slab was cut from the crystal at rev-vdW-DF2's lattice (a = 3.859 Å), and is 8.5 Å thick, with its lowest 50% of atoms held. It has (111) terraces three atoms wide, between (100) steps.", "dft": "Plane-wave PAW DFT in our DFT code. Each adsorbed fragment and each step was calculated alone on a slab about 11 to 14 Å wide. Learned potentials proposed poses and paths, and rev-vdW-DF2 gave the structures and the adsorbates' harmonic vibrations. r²SCAN+rVV10, optB88-vdW and RPBE are single points on those. optB88-vdW is close kin to rev-vdW-DF2, so their agreement shows little. RPBE has no dispersion, and can leave a molecule unbound on those structures, which acts as a false barrier to its landing, so its kinetics means little for bulky precursors.", "network": "The steps were listed by rule: the loss of each ligand, the scissions of small fragments, chosen transfers of H and of ligands, and the ways to volatile products. A step outside that list may be faster. A metal complex or silane that any of our cycles doses is taken only in the pose in which it lands, even where a step makes it on the face. Some have a form that is lower by 0.2 to about 2 eV, so such a step can be far too slow. A larger ligand breaks down only by the one or two routes that a rough search with the learned potential PET-MAD found easiest, and takes H in one order. That choice matters: for one Ru precursor, adding other cycles' carbon fragments cut the growth 7 to 600 times, and the precursor's own deposition thousands of times.", "rates": "Harmonic transition-state theory, on the adsorbates' own modes less a saddle's lowest, with those under 50 cm⁻¹ raised to that, and ideal gases with their full entropy. There's no tunnelling, and equivalent paths count once. Diffusion and a molecule's landing in its adsorbed state are assumed to have no barrier. An atom joins or leaves a solid, with no barrier, as a bare adatom. On a flat face a lone one usually lies well above the solid, so the last ligand may leave more easily at a real step or island. A metal atom can also do so with one of the face's O, as at a kink, and in a further run with one halogen. Either can give etching, which may or may not be real. Where DFT's layers of a compound film's own elements, or of Al or Zn, gather into islands, atoms also pass straight between those and the solids, which can speed etching as well as growth, though a step's values are a lone adatom's. Other atoms first have to leave theirs.", "simulation": "Our own mean-field rate equations, with 15 sites a nm² and nothing fitted to measurements, ran from the clean face for up to 100 cycles. Residues can go on building up for thousands, so even a growth that isn't marked as still changing may later fall, or stop. By-products never return, one with a metal, Si or B but no C or H leaves no faster than its vapour pressure in that functional allows (where it isn't also a reactant, and the calculated solids and 100 Pa of O2 can make it up; RPBE's is often many powers of ten above the others', and can give false etching), and the face keeps its structure. In a cycle, residues stay on top and block the face, and a solid that their chemical potentials favour is only noted. The precursor was also run by itself, on the steps that all its cycles on this face share, and once more with its metal's carbides, nitrides, oxides and phosphides free to grow and one atomic layer of the film within reach. Any carbon of its own can also become graphite, with no barrier, in a third such run, and in no other. In those three its own O, and its N except on a nitride, are crowded as its other fragments are. No other solid has a surface of its own, so the model can miss the growth of an oxide that ends a real window. The cycles ended sooner only where they repeated exactly, or were very slow to integrate. Any others are marked as still changing if their deposit varied by over 5% plus 0.005 atoms a nm² in the last 30, unless they swing. A swing's mean can depend on the time steps. Bare foreign adatoms that are under 1e-20 a site name no solid, unless the face also holds islands of them, or bare carbon chains.", "crowding": "A fragment's binding weakens as in DFT's layers of it, or of one with the same two or more atoms other than H, and steeply beyond the densest, which a small cell can make too sharp for a large ligand. Any other, and NH3, is raised by the layer's spreading pressure times its van der Waals footprint, and if it's volatile by at most its binding. Any attraction in DFT's layers is left out, unless single atoms gather into islands. A gas with a calculated vapour pressure counts as volatile above 1e-4 Pa, a sharp switch that can itself start or stop the growth. Only this cycle's own layers lend their curves, so another cycle on this face may crowd the same fragment differently. A molecule that may lie on top of the layer takes almost no room, so one that evaporates slowly can pile up past a layer. A metal complex's saddle is raised as its reactants are, and any other by the mean of its two sides. There are no hydrogen bonds between unlike species, so NH3 and H2O are hindered too much. In 5678 of our rev-vdW-DF2 calculations of a fragment or a saddle in a layer of another, made after this rule was chosen, the mean rise was 0.52 eV, and 0.80 eV by this rule, whose mean error was 0.50 eV (77% of the rises' mean size). 40% of those layers were of O, CO, Cl or F, and 75% on pure metals. A full layer can jam, since a step's products need their whole size in it, which can give a false lack of growth. Growth can be very sensitive to those sizes: making one residue 7% smaller cut one cycle's a hundredfold, and giving fragments that differ only in H their own sizes, in place of one, moved some onsets by over 200 K, in several functionals alike. The model also assumes that H crowds only H, that bare metal atoms crowd only each other, that a co-reactant's own O, N, halogen, Si, B, Al or Zn species crowd only each other (but for O beside a halide or oxide precursor), and that all the rest crowd each other. In DFT's layers those groups do crowd each other. The assumption stands in for a real layer's defects and for reactions on top of it, so the groups' amounts can add up to more than a real face holds. One further run has a single group. Where a layer was calculated in two cells, and its lone fragment binds more strongly in the wider one than in the narrower, that gain is left out, as is any smaller repulsion."}, "checks_against_measurements": ["This model missed our pass mark against published processes (70% of each outcome right, and temperatures within 50 K, better than guessing their median and 75% in order). So did an earlier version, whose cases guided its changes. It ran at its own doses, on flat faces, and is fitted to no case, but wasn't built blind to any. Growth counted, self-limited or not, at any temperature that the paper tried, unless one foreign solid stayed favoured. The figures are rev-vdW-DF2's. Its new cases are too few for a pass. Of 6 processes that grew the metal, it grew it in 3, but all of those are just old cases with one more dose. In 6 that grew an oxide or a nitride, it grew no metal, but nothing else either. For 7 precursors, its temperatures of decomposition were a mean 219 K from the published ones (42% of the absolute temperature; +162 K with its sign), or 120 K (23%; +40 K) if their carbon can become graphite, against 85 K for guessing their median. Many of the published ones are only upper bounds, and one is disputed. On the old cases, which are no test of the changes, it grew the metal in 19 of the 24 that did (RPBE in 4, and rev-vdW-DF2 in 2 if every adsorbate crowds every other), and wrongly in 3 of the 11 that didn't. It was off by 78 K (16%; +58 K) in 18 lowest reported temperatures of growth, against 47 K for guessing, and by 267 K (50%; +255 K) in 8 of decomposition, or 126 K (24%; +37 K) with graphite, against 86 K. Temperatures outside 50 to 650 °C count as those ends, and without graphite 9 of the 15 precursors didn't decompose below 650 °C. Most of the processes that grew the metal burn the ligands of Ru, Rh or Ir, and none confirms the model's growth from a chloride, or of a silicide or an aluminide.", "Against the tabulated enthalpies of 26 whole reactions of 12 precursors (halides, carbonyls and RuO₄), for each molecule of precursor, the mean absolute error was 1.57 eV (47% of the mean size) in rev-vdW-DF2, 1.59 (47%) in r²SCAN+rVV10, 1.94 (57%) in optB88-vdW and 1.76 (52%) in RPBE. Every one was too far uphill in every method, so the methods' spread doesn't show this error. VASP repeated three of them in all but RPBE, and was a further 0.05 to 0.36 eV uphill (2% to 13% of the error). In rev-vdW-DF2, 93 differences between them of over 0.3 eV (5.1 on average) were 15% off, and 95% had the right sign. So rev-vdW-DF2 missed our pass mark (0.5 eV and 15%). For 3 that burn two precursors' ligands, the mean absolute error was 5.53 eV (8.9% of the mean size) in rev-vdW-DF2, 4.46 (7.1%) in r²SCAN+rVV10, 5.67 (9.1%) in optB88-vdW and 4.88 (7.8%) in RPBE. So rev-vdW-DF2 missed our pass mark (the same).", "Against 15 barriers of small molecules on Ru, Rh, Ir and NiAl, derived from measurements (three are those of functionals that match molecular beams, one of them RPBE), the mean absolute error was 0.41 eV (46% of the mean size) in rev-vdW-DF2, 0.50 (55%) in r²SCAN+rVV10, 0.35 (39%) in optB88-vdW and 0.16 (18%) in RPBE. On average rev-vdW-DF2 put the 7 from the gas 0.56 eV (77%) too low, the 5 splittings on the surface 0.29 eV (31%) too low and the 3 recombinations 0.28 eV (22%) too high. In rev-vdW-DF2, 29 differences between them of over 0.2 eV (0.87 on average) were 58% off, and 86% had the right sign. So rev-vdW-DF2 missed our pass mark (0.2 eV and 25%, with differences under 50% off and 85% right in sign). RPBE met it. Trends between faces are barely tested. No measured case had a halogen, a precursor or a large ligand, or was on Mo or a silicide.", "Against 9 binding energies of H, O and small molecules on Ru, Rh and Ir, derived from measurements, the mean absolute error was 0.33 eV (29% of the mean size) in rev-vdW-DF2, 0.49 (43%) in r²SCAN+rVV10, 0.33 (29%) in optB88-vdW and 0.29 (25%) in RPBE. In rev-vdW-DF2, all of them were too strong. RPBE's error is mostly that of NH₃ and two alkanes, which it binds too weakly or not at all. In rev-vdW-DF2, 7 differences between them of over 0.2 eV (0.61 on average) were 25% off, and 100% had the right sign. So rev-vdW-DF2 missed our pass mark (0.2 eV and 25%, with differences under 50% off and 85% right in sign). Trends between faces are barely tested. No measured case had a halogen, a precursor or a large ligand, or was on Mo or a compound."], "this_network": {"fragments": 75, "steps": {"with a saddle": 104, "with no saddle on their lowest proposed path": 2}, "layers": 13}, "how_steps_are_given": "Each functional's list is the reaction energy and the barrier (electronic, in eV), and log10 of the rate constant per second at 200, 300 and 400 °C. All are for the bare face, and count from reactants that lie apart, so crowding changes them. A rate is the constant times each reactant's coverage, and a landing's is for one site at its dose's pressure. The bonds and the prefactor are rev-vdW-DF2's, and the prefactor goes with the electronic barrier at 300 °C. The lists of fastest steps rank only scissions, chosen transfers and desorption, and not additions or most other reverse steps, which may be faster.", "cycle": {"simulation": "rev-vdW-DF2's at 400 °C", "outcome": "no growth of Ir, with solid C favoured", "route": "A closed route for one unit of film, which doesn't run at any useful rate. It's pieced together from the commonest steps in any of that simulation's cycles, with a preference for taking up a co-reactant and for ordinary by-products. It builds more of a large ligand than it takes up, by running that ligand's breakdown backwards. That is unlikely to be real, as the listed steps can make few other large molecules.", "net": {"reaction": "Ir(CH2CHCHCH2)Cp(g) + 5/8 CH3OH(g) → Ir(s) + 9/4 CH2CHCHCH2(g) + 5/8 CO(g)", "electronic energy, and free energy at 200, 300 and 400 °C with each gas at 1 bar, in eV": {"rev-vdW-DF2": [0.31, -0.97, -1.22, -1.46], "r²SCAN+rVV10": [0.5, -0.79, -1.03, -1.28], "optB88-vdW": [0.1, -1.18, -1.43, -1.67], "RPBE": [0.08, -1.21, -1.45, -1.7]}, "agreement": "The functionals agree on the sign at 300 °C, where they differ by up to 0.42 eV, or 33% of its mean size.", "by_other_methods": {"about": "Enthalpy at 298 K, partly from measurement. The gases and the solid's free atoms are in each method, in Gaussians, with rev-vdW-DF2's vibrations. The atoms condense by their elements' measured enthalpies of sublimation (CRC Handbook, 2000), and a compound forms from its elements in rev-vdW-DF2. It has no spin–orbit coupling, whose lowering of a heavy atom would put deposition further downhill. No rate or simulation uses it. Against the tabulated enthalpies of 12 reductions of gaseous halides and oxides by H₂, the mean absolute error was 0.46 eV (20% of the mean size) in ωB97M-V, 0.55 (23%) in ωB97M(2) and 0.35 (15%) in CCSD(T). So ωB97M-V missed our pass mark (0.5 eV and 15%). On the 26 reactions by which the slabs' methods were checked, the mean absolute error was 0.72 eV (21% of the mean size) in ωB97M-V, 0.85 (25%) in ωB97M(2) and 0.32 (9.4%) in CCSD(T). On the 3 that burn ligands, the mean absolute error was 1.68 eV (2.7% of the mean size) in ωB97M-V, 1.68 (2.7%) in ωB97M(2) and 0.32 (2.1%) in CCSD(T) (on the 1 that gave a value). No scored case had Rh or Ir.", "enthalpy_at_25_°C_eV": {"CCSD(T)": 0.58, "ωB97M-V": 0.47, "ωB97M(2)": 1.27}}}, "doses": [{"dose": "Ir(CH2CHCHCH2)Cp", "sum": "Ir(CH2CHCHCH2)Cp(g) + 19/8 CHCHC* → Ir(s) + 9/4 CH2CHCHCH2(g) + 1/8 CCHCHCC* + 2 CCHC* + 1/4 C2*", "steps": [{"step": "Ir(CH2CHCHCH2)Cp(g) → Ir(CH2CHCHCH2)(Cp)*", "rev-vdW-DF2": [-4.46, 0.0, 3.7, 3.6, 3.6], "r²SCAN+rVV10": [-5.11, 0.0, 3.7, 3.6, 3.6], "optB88-vdW": [-4.29, 0.0, 3.7, 3.6, 3.6], "RPBE": [-1.84, 0.0, 3.7, 3.6, 3.6]}, {"step": "Ir(CH2CHCHCH2)(Cp)* → Ir(Cp)* + CH2CHCHCH2*", "rev-vdW-DF2": [-1.85, 0.16, 11.8, 12.1, 12.3], "r²SCAN+rVV10": [-1.88, 0.16, 11.9, 12.1, 12.3], "optB88-vdW": [-1.89, 0.17, 11.8, 12.0, 12.2], "RPBE": [-2.25, 0.14, 12.1, 12.3, 12.4], "bonds_at_the_saddle": "Ir–C 2.67 Å", "log10_prefactor": 13.5}, {"step": "Ir(Cp)* → Ir* + (Cp)*", "note": "Its lowest proposed path only rose, with no saddle, so the barrier is a lower bound for that path.", "rev-vdW-DF2": [-0.03, 0.61, 6.9, 8.0, 8.7], "r²SCAN+rVV10": [-0.06, 0.65, 6.4, 7.6, 8.4], "optB88-vdW": [-0.01, 0.54, 7.6, 8.5, 9.2], "RPBE": [0.07, 0.66, 6.3, 7.5, 8.3], "log10_prefactor": 13.3}, {"step": "(Cp)* → cyclo[CCHCHCHCH]* + H*", "rev-vdW-DF2": [0.11, 1.16, 2.7, 4.6, 6.0], "r²SCAN+rVV10": [-0.1, 1.06, 3.8, 5.5, 6.7], "optB88-vdW": [0.25, 1.3, 1.2, 3.4, 4.9], "RPBE": [0.51, 1.56, -1.6, 1.1, 3.0], "bonds_at_the_saddle": "C–H 1.48 Å", "log10_prefactor": 14.8}, {"step": "cyclo[CCHCHCHCH]* → CHCHCHCHC*", "rev-vdW-DF2": [-0.24, 1.07, 1.9, 3.9, 5.2], "r²SCAN+rVV10": [-0.19, 1.06, 2.0, 4.0, 5.3], "optB88-vdW": [-0.29, 1.13, 1.3, 3.3, 4.8], "RPBE": [-0.46, 1.06, 2.0, 4.0, 5.3], "bonds_at_the_saddle": "C–C 2.01 Å", "log10_prefactor": 13.3}, {"step": "CHCHCHCHC* → CCHCHCHC* + H*", "rev-vdW-DF2": [-0.28, 0.38, 10.7, 11.3, 11.7], "r²SCAN+rVV10": [-0.33, 0.32, 11.4, 11.9, 12.2], "optB88-vdW": [-0.19, 0.41, 10.4, 11.0, 11.4], "RPBE": [-0.08, 0.38, 10.7, 11.3, 11.7], "bonds_at_the_saddle": "C–H 1.38 Å", "log10_prefactor": 14.6}, {"step": "CCHCHCHC* → CCHCHCC* + H*", "rev-vdW-DF2": [-0.01, 0.83, 5.9, 7.2, 8.1], "r²SCAN+rVV10": [-0.2, 0.75, 6.8, 7.9, 8.8], "optB88-vdW": [0.1, 0.96, 4.5, 6.0, 7.1], "RPBE": [-0.12, 0.91, 5.0, 6.5, 7.5], "bonds_at_the_saddle": "C–H 1.61 Å", "log10_prefactor": 14.5}, {"step": "CCHCHCC* → CCHCHC* + C*", "times": "7/8", "rev-vdW-DF2": [-0.04, 1.28, 0.4, 2.7, 4.4], "r²SCAN+rVV10": [-0.12, 1.35, -0.3, 2.1, 3.8], "optB88-vdW": [-0.05, 1.14, 1.9, 4.0, 5.4], "RPBE": [-0.05, 1.12, 2.1, 4.1, 5.5], "bonds_at_the_saddle": "C–C 2.39 Å", "log10_prefactor": 14.0}, {"step": "CCHCHC* → CHCHC* + C*", "times": "7/8", "rev-vdW-DF2": [-0.35, 1.17, 1.0, 3.1, 4.6], "r²SCAN+rVV10": [-0.51, 1.11, 1.6, 3.6, 5.0], "optB88-vdW": [-0.35, 1.21, 0.6, 2.8, 4.3], "RPBE": [-0.3, 1.25, 0.2, 2.4, 4.0], "bonds_at_the_saddle": "C–C 1.73 Å", "log10_prefactor": 13.4}, {"step": "CHCHC* → CCHC* + H*", "times": "13/4", "rev-vdW-DF2": [0.35, 1.26, 1.1, 3.3, 4.8], "r²SCAN+rVV10": [0.25, 1.23, 1.5, 3.5, 5.0], "optB88-vdW": [0.4, 1.31, 0.6, 2.8, 4.4], "RPBE": [0.43, 1.34, 0.3, 2.6, 4.2], "bonds_at_the_saddle": "C–H 1.57 Å", "log10_prefactor": 14.3}, {"step": "CCHC* + C* → CCHCC*", "times": "5/4", "rev-vdW-DF2": [0.36, 1.88, -6.8, -3.3, -0.9], "r²SCAN+rVV10": [0.5, 2.04, -8.5, -4.7, -2.1], "optB88-vdW": [0.38, 1.9, -7.0, -3.5, -1.1], "RPBE": [0.4, 1.88, -6.8, -3.4, -0.9], "bonds_at_the_saddle": "C–C 2.15 Å", "log10_prefactor": 13.2}, {"step": "CCHCC* + H* → CHCCHC*", "times": "5/4", "rev-vdW-DF2": [-0.13, 0.95, 3.2, 4.9, 6.2], "r²SCAN+rVV10": [-0.03, 1.03, 2.2, 4.2, 5.5], "optB88-vdW": [-0.19, 0.95, 3.2, 4.9, 6.2], "RPBE": [-0.18, 0.95, 3.1, 4.9, 6.2], "bonds_at_the_saddle": "C–H 1.50 Å", "log10_prefactor": 13.2}, {"step": "CHCCHC* + H* → CHCHCCH*", "times": "5/4", "rev-vdW-DF2": [0.02, 0.73, 5.4, 6.8, 7.8], "r²SCAN+rVV10": [0.07, 0.79, 4.7, 6.2, 7.3], "optB88-vdW": [-0.02, 0.72, 5.5, 6.8, 7.8], "RPBE": [0.08, 0.72, 5.5, 6.8, 7.8], "bonds_at_the_saddle": "C–H 1.57 Å", "log10_prefactor": 13.2}, {"step": "CHCHCCH* + H* → CH2CHCCH*", "times": "5/4", "rev-vdW-DF2": [0.2, 0.88, 3.7, 5.4, 6.6], "r²SCAN+rVV10": [0.32, 0.95, 2.9, 4.7, 6.0], "optB88-vdW": [0.12, 0.85, 4.0, 5.6, 6.7], "RPBE": [0.05, 0.72, 5.4, 6.8, 7.8], "bonds_at_the_saddle": "C–H 1.50 Å", "log10_prefactor": 13.1}, {"step": "CH2CHCCH* + H* → CH2CHCCH2*", "times": "5/4", "rev-vdW-DF2": [0.49, 1.0, 2.3, 4.2, 5.6], "r²SCAN+rVV10": [0.66, 1.07, 1.5, 3.6, 5.0], "optB88-vdW": [0.32, 1.0, 2.3, 4.2, 5.6], "RPBE": [0.2, 1.0, 2.3, 4.2, 5.5], "bonds_at_the_saddle": "C–H 1.40 Å", "log10_prefactor": 13.0}, {"step": "CH2CHCCH2* + H* → CH2CHCHCH2*", "times": "5/4", "rev-vdW-DF2": [-0.2, 0.63, 6.3, 7.5, 8.3], "r²SCAN+rVV10": [-0.1, 0.68, 5.8, 7.1, 8.0], "optB88-vdW": [-0.28, 0.65, 6.1, 7.3, 8.2], "RPBE": [-0.36, 0.64, 6.2, 7.4, 8.3], "bonds_at_the_saddle": "C–H 1.46 Å", "log10_prefactor": 13.0}, {"step": "CH2CHCHCH2* → CH2CHCHCH2(g)", "times": "9/4", "rev-vdW-DF2": [3.38, 3.38, -17.4, -11.2, -6.9], "r²SCAN+rVV10": [3.8, 3.8, -21.8, -14.9, -10.0], "optB88-vdW": [3.26, 3.26, -16.0, -10.1, -5.9], "RPBE": [2.25, 2.25, -5.4, -1.3, 1.6], "log10_prefactor": 18.5}, {"step": "2 C* → C2*", "times": "1/4", "rev-vdW-DF2": [-0.08, 1.4, -1.5, 1.1, 2.9], "r²SCAN+rVV10": [0.02, 1.51, -2.7, 0.1, 2.1], "optB88-vdW": [-0.02, 1.4, -1.5, 1.1, 2.9], "RPBE": [0.0, 1.43, -1.9, 0.8, 2.6], "bonds_at_the_saddle": "C–C 2.25 Å", "log10_prefactor": 13.4}, {"step": "Ir* → Ir(s)", "reaction_energy_eV": {"rev-vdW-DF2": -0.52, "r²SCAN+rVV10": -0.51, "optB88-vdW": -0.49, "RPBE": -0.47}}]}, {"dose": "CH3OH", "sum": "1/8 CCHCHCC* + 5/8 CH3OH(g) + 2 CCHC* + 1/4 C2* → 19/8 CHCHC* + 5/8 CO(g)", "steps": [{"step": "CCHCHCC* → CCHCHC* + C*", "times": "1/8", "values": "as above"}, {"step": "CCHCHC* → CHCHC* + C*", "times": "1/8", "values": "as above"}, {"step": "CH3OH(g) → CH3OH*", "times": "5/8", "rev-vdW-DF2": [-0.92, 0.0, 5.2, 5.1, 5.1], "r²SCAN+rVV10": [-1.11, 0.0, 5.2, 5.1, 5.1], "optB88-vdW": [-0.93, 0.0, 5.2, 5.1, 5.1], "RPBE": [-0.27, 0.0, 4.2, 3.9, 3.8]}, {"step": "CH3OH* → CH2OH* + H*", "times": "5/8", "rev-vdW-DF2": [-0.79, 0.46, 8.7, 9.3, 9.8], "r²SCAN+rVV10": [-0.92, 0.39, 9.4, 9.9, 10.3], "optB88-vdW": [-0.69, 0.56, 7.7, 8.5, 9.1], "RPBE": [-0.65, 0.56, 7.6, 8.4, 9.0], "bonds_at_the_saddle": "C–H 1.39 Å", "log10_prefactor": 13.4}, {"step": "CH2OH* → CH2* + OH*", "times": "5/8", "rev-vdW-DF2": [-0.84, 0.53, 8.6, 9.5, 10.1], "r²SCAN+rVV10": [-0.94, 0.57, 8.2, 9.2, 9.8], "optB88-vdW": [-0.85, 0.48, 9.1, 9.9, 10.5], "RPBE": [-0.87, 0.45, 9.5, 10.2, 10.7], "bonds_at_the_saddle": "C–O 2.15 Å", "log10_prefactor": 14.2}, {"step": "CH2* → CH* + H*", "times": "5/8", "rev-vdW-DF2": [-0.4, 0.49, 8.3, 9.0, 9.6], "r²SCAN+rVV10": [-0.51, 0.47, 8.5, 9.3, 9.8], "optB88-vdW": [-0.3, 0.57, 7.5, 8.4, 9.0], "RPBE": [-0.27, 0.56, 7.5, 8.4, 9.1], "bonds_at_the_saddle": "C–H 1.22 Å", "log10_prefactor": 13.4}, {"step": "CH* → C* + H*", "times": "5/8", "rev-vdW-DF2": [0.05, 0.94, 4.4, 6.0, 7.1], "r²SCAN+rVV10": [-0.08, 0.89, 4.9, 6.4, 7.4], "optB88-vdW": [0.09, 0.99, 3.9, 5.5, 6.7], "RPBE": [0.12, 0.99, 3.9, 5.5, 6.7], "bonds_at_the_saddle": "C–H 1.51 Å", "log10_prefactor": 14.2}, {"step": "OH* → H* + O*", "times": "5/8", "rev-vdW-DF2": [-0.29, 0.95, 4.5, 5.9, 7.0], "r²SCAN+rVV10": [-0.32, 0.99, 4.1, 5.6, 6.7], "optB88-vdW": [-0.26, 1.01, 3.9, 5.4, 6.5], "RPBE": [-0.27, 1.06, 3.2, 4.9, 6.1], "bonds_at_the_saddle": "O–H 1.39 Å", "log10_prefactor": 14.3}, {"step": "C2* + H* → CHC*", "times": "1/4", "rev-vdW-DF2": [-0.2, 0.87, 3.8, 5.4, 6.6], "r²SCAN+rVV10": [-0.09, 0.95, 2.9, 4.7, 6.0], "optB88-vdW": [-0.26, 0.87, 3.8, 5.4, 6.6], "RPBE": [-0.26, 0.87, 3.8, 5.4, 6.6], "bonds_at_the_saddle": "C–H 1.53 Å", "log10_prefactor": 13.1}, {"step": "CHC* + C* → CCHC*", "times": "1/4", "rev-vdW-DF2": [0.47, 1.7, -4.7, -1.5, 0.7], "r²SCAN+rVV10": [0.55, 1.86, -6.4, -3.0, -0.5], "optB88-vdW": [0.41, 1.6, -3.6, -0.6, 1.5], "RPBE": [0.46, 1.62, -3.8, -0.8, 1.3], "bonds_at_the_saddle": "C–C 2.23 Å", "log10_prefactor": 13.4}, {"step": "CCHC* + H* → CHCHC*", "times": "9/4", "rev-vdW-DF2": [-0.35, 0.9, 3.4, 5.1, 6.3], "r²SCAN+rVV10": [-0.25, 0.98, 2.6, 4.5, 5.7], "optB88-vdW": [-0.4, 0.9, 3.4, 5.1, 6.3], "RPBE": [-0.43, 0.91, 3.4, 5.1, 6.3], "bonds_at_the_saddle": "C–H 1.57 Å", "log10_prefactor": 13.1}, {"step": "C* + O* → CO*", "times": "5/8", "rev-vdW-DF2": [-0.77, 1.3, -0.9, 1.5, 3.2], "r²SCAN+rVV10": [-0.7, 1.4, -1.9, 0.7, 2.5], "optB88-vdW": [-0.83, 1.34, -1.3, 1.1, 2.9], "RPBE": [-1.08, 1.45, -2.5, 0.2, 2.1], "bonds_at_the_saddle": "C–O 1.97 Å", "log10_prefactor": 13.0}, {"step": "CO* → CO(g)", "times": "5/8", "rev-vdW-DF2": [2.45, 2.45, -9.7, -5.3, -2.3], "r²SCAN+rVV10": [2.71, 2.71, -12.5, -7.6, -4.2], "optB88-vdW": [2.4, 2.4, -9.1, -4.8, -1.9], "RPBE": [2.14, 2.14, -6.4, -2.6, 0.1], "log10_prefactor": 16.2}]}]}, "competing_reactions": {"fastest_steps_of_each_reactant_and_ligand": {"Ir(CH2CHCHCH2)(Cp)*": [{"step": "Ir(CH2CHCHCH2)(Cp)* → Ir(CH2CHCHCH2)* + (Cp)*", "note": "Its top is the highest of several saddles.", "rev-vdW-DF2": [-1.84, 0.04, 12.3, 12.4, 12.5], "r²SCAN+rVV10": [-1.92, 0.05, 12.3, 12.4, 12.4], "optB88-vdW": [-1.84, 0.02, 12.6, 12.6, 12.6], "RPBE": [-2.14, 0.05, 12.2, 12.3, 12.4], "bonds_at_the_saddle": "Ir–C 2.22 Å", "log10_prefactor": 12.8}, {"step": "Ir(CH2CHCHCH2)(Cp)* → Ir(Cp)* + CH2CHCHCH2*", "values": "as above"}, {"step": "Ir(CH2CHCHCH2)(Cp)* → Ir(CH2CHCCH2)(Cp)* + H*", "note": "Its top is the highest of several saddles.", "rev-vdW-DF2": [-1.29, 0.28, 11.7, 12.0, 12.3], "r²SCAN+rVV10": [-1.39, 0.33, 11.2, 11.7, 12.0], "optB88-vdW": [-1.24, 0.25, 12.1, 12.4, 12.6], "RPBE": [-1.4, 0.28, 11.7, 12.1, 12.4], "bonds_at_the_saddle": "C–H 1.46 Å", "log10_prefactor": 14.6}, {"step": "Ir(CH2CHCHCH2)(Cp)* → Ir(CH2CHCHCH2)Cp(g)", "rev-vdW-DF2": [4.46, 4.46, -28.8, -20.4, -14.6], "r²SCAN+rVV10": [5.11, 5.11, -35.6, -26.1, -19.5], "optB88-vdW": [4.29, 4.29, -27.0, -18.9, -13.4], "RPBE": [1.84, 1.84, -0.8, 2.6, 5.0], "log10_prefactor": 18.8}], "CH3OH*": [{"step": "CH3OH* → CH2OH* + H*", "values": "as above"}, {"step": "CH3OH* → CH3O* + H*", "rev-vdW-DF2": [-0.77, 0.55, 8.5, 9.2, 9.7], "r²SCAN+rVV10": [-0.87, 0.63, 7.7, 8.6, 9.2], "optB88-vdW": [-0.75, 0.57, 8.3, 9.1, 9.6], "RPBE": [-0.69, 0.58, 8.2, 9.0, 9.5], "bonds_at_the_saddle": "O–H 1.39 Å", "log10_prefactor": 14.1}, {"step": "CH3OH* → CH3OH(g)", "rev-vdW-DF2": [0.92, 0.92, 7.0, 8.6, 9.6], "r²SCAN+rVV10": [1.11, 1.11, 5.0, 6.8, 8.1], "optB88-vdW": [0.93, 0.93, 6.9, 8.4, 9.5], "RPBE": [0.27, 0.27, 13.0, 13.1, 13.1], "log10_prefactor": 16.6}], "CH2CHCHCH2*": [{"step": "CH2CHCHCH2* → CH2CHCCH2* + H*", "rev-vdW-DF2": [0.2, 0.84, 4.8, 6.2, 7.2], "r²SCAN+rVV10": [0.1, 0.78, 5.4, 6.7, 7.6], "optB88-vdW": [0.28, 0.93, 3.8, 5.4, 6.5], "RPBE": [0.36, 1.0, 3.1, 4.8, 6.0], "bonds_at_the_saddle": "C–H 1.46 Å", "log10_prefactor": 13.5}, {"step": "CH2CHCHCH2* → CH2CHCHCH2(g)", "values": "as above"}], "(Cp)*": [{"step": "(Cp)* → cyclo[CCHCHCHCH]* + H*", "values": "as above"}]}, "the_precursor_alone": {"about": "One dose and purge of the precursor on the clean face at 400 °C, in rev-vdW-DF2's simulation.", "gases_given_off_less_taken_up_per_nm2": {"H2(g)": 6.6, "Ir(CH2CHCHCH2)Cp(g)": -6.5, "CH2CHCHCH2(g)": 3.9, "CpH(g)": 3.1, "CH2CHCCH(g)": 2.4, "C2H2(g)": 0.042}, "left_on_each_nm2": {"CCHCHCC*": 3.1, "CCHC*": 0.9}, "doubt": "For its gases to leave at 400 °C, the model's crowding has to weaken their binding: CH2CHCCH's by at least 1.4 eV. On a real face they may stay, or react in another way.", "one_of_its_routes": "Ir(CH2CHCHCH2)Cp(g) → Ir(s) + 3/4 CpH(g) + CH2CHCHCH2(g) + 1/4 CCHCHCC*", "steps": [{"step": "Ir(CH2CHCHCH2)Cp(g) → Ir(CH2CHCHCH2)(Cp)*", "values": "as above"}, {"step": "Ir(CH2CHCHCH2)(Cp)* → Ir(Cp)* + CH2CHCHCH2*", "values": "as above"}, {"step": "Ir(Cp)* → Ir* + (Cp)*", "values": "as above"}, {"step": "(Cp)* → cyclo[CCHCHCHCH]* + H*", "times": "1/4", "values": "as above"}, {"step": "cyclo[CCHCHCHCH]* → CHCHCHCHC*", "times": "1/4", "values": "as above"}, {"step": "CHCHCHCHC* → CCHCHCHC* + H*", "times": "1/4", "values": "as above"}, {"step": "CCHCHCHC* → CCHCHCC* + H*", "times": "1/4", "values": "as above"}, {"step": "(Cp)* + H* → CpH*", "times": "3/4", "rev-vdW-DF2": [0.3, 1.01, 2.0, 3.9, 5.3], "r²SCAN+rVV10": [0.38, 1.07, 1.4, 3.4, 4.8], "optB88-vdW": [0.21, 1.03, 1.8, 3.7, 5.1], "RPBE": [0.13, 1.02, 1.8, 3.8, 5.1], "bonds_at_the_saddle": "C–H 1.46 Å", "log10_prefactor": 12.8}, {"step": "CpH* → CpH(g)", "times": "3/4", "rev-vdW-DF2": [3.32, 3.32, -16.3, -10.3, -6.2], "r²SCAN+rVV10": [3.75, 3.75, -21.0, -14.2, -9.4], "optB88-vdW": [3.2, 3.2, -15.1, -9.3, -5.3], "RPBE": [2.1, 2.1, -3.4, 0.4, 3.0], "log10_prefactor": 18.9}, {"step": "CH2CHCHCH2* → CH2CHCHCH2(g)", "values": "as above"}, {"step": "Ir* → Ir(s)", "values": "as above"}]}, "by_thermodynamics": {"about": "Each reactant's most favourable overall reaction by itself or with the film, whatever its rate, among the calculated solids and this network's gases, by rev-vdW-DF2's free energy at 300 °C.", "Ir(CH2CHCHCH2)Cp": {"reaction": "Ir(CH2CHCHCH2)Cp(g) → Ir(s) + 25/4 C(s) + 11/4 CH4(g)", "electronic energy, and free energy at 200, 300 and 400 °C with each gas at 1 bar, in eV": {"rev-vdW-DF2": [-5.25, -6.23, -6.42, -6.59], "r²SCAN+rVV10": [-5.4, -6.39, -6.57, -6.75], "optB88-vdW": [-5.38, -6.36, -6.55, -6.72], "RPBE": [-4.21, -5.2, -5.38, -5.56]}, "agreement": "The functionals agree on the sign at 300 °C, where they differ by up to 1.19 eV, or 19% of its mean size."}, "CH3OH": {"reaction": "CH3OH(g) → 1/4 CO2(g) + 3/4 CH4(g) + 1/2 H2O(g)", "electronic energy, and free energy at 200, 300 and 400 °C with each gas at 1 bar, in eV": {"rev-vdW-DF2": [-0.68, -0.99, -1.04, -1.09], "r²SCAN+rVV10": [-0.7, -1.01, -1.06, -1.11], "optB88-vdW": [-0.68, -0.99, -1.04, -1.1], "RPBE": [-0.78, -1.09, -1.15, -1.2]}, "agreement": "The functionals agree on the sign at 300 °C, where they differ by up to 0.11 eV, or 10% of its mean size."}}, "decomposition_in_the_gas": {"method": "Single points in Gaussian bases in our DFT code, on PBE0-D3(BJ) structures, for the single steps that a search with the learned potential OrbMol-v2 found likeliest. Saddles have transition-state theory's rates, and bonds that break without one a ceiling, from rejoining at every collision. The rates are for 10 Pa of the vapour in 100 Pa of N2, and are forward ones alone, so less is lost where the products rejoin. Surfaces, chains and routes of several steps aren't counted, and can be far faster. Against 5 measured rates of silanes' and aluminium alkyls' eliminations at high pressure, the rates were off by a mean factor of 18.1 in ωB97M-V, 19.8 in PBE0-D3(BJ) and 86.0 in r²SCAN-D4. As free-energy barriers, in ωB97M-V, 8 differences between them of over 0.2 eV (0.68 on average) were 29% off, and 100% had the right sign. So ωB97M-V missed our pass mark (tenfold, with differences under 50% off and 85% right in sign). No transition metal's rate was checked, nor the slowing at low pressure. These rates aren't in the simulation.", "Ir(CH2CHCHCH2)Cp": {"fastest_at_400_°C": "Ir(CH2CHCHCH2)Cp → IrCp + CH2CHCHCH2", "log10 of a ceiling on the calculated channels' forward rate per second at 200, 300 and 400 °C": {"ωB97M-V": [-28.4, -20.1, -14.1], "PBE0-D3(BJ)": [-26.9, -19.2, -13.7], "r²SCAN-D4": [-26.0, -18.4, -13.0], "ωB97M(2)": [-28.5, -20.4, -14.8], "CCSD(T)": [-28.2, -20.2, -14.5]}}, "CH3OH": {"fastest_at_400_°C": "CH3OH → CH3 + OH", "log10 of a ceiling on the calculated channels' forward rate per second at 200, 300 and 400 °C": {"ωB97M-V": [-27.2, -20.1, -15.0], "PBE0-D3(BJ)": [-26.3, -19.3, -14.4], "r²SCAN-D4": [-24.5, -17.9, -13.2], "ωB97M(2)": [-27.5, -20.3, -15.2], "CCSD(T)": [-26.8, -19.7, -14.8]}}}}, "simulated_growth": {"about": "Simulated every 25 °C. Growth is the metal's atoms a nm² in the last cycle, and counts from 0.15. It's unlimited, as in chemical vapour deposition, if it's over 30 or if a dose of the precursor by itself still deposits over a quarter as much after 200 to 1,900 s of it, on the shared steps, which lack any traps or routes that this cycle's add. That deposit may then still be changing, by tenfold or more. What one reactant deposits otherwise is named at about that share, and etching is a net loss of the metal. Such rates assume an endless supply of gas. Self-limited growth needn't be saturated, since the cycle may clear the residues that stop a reactant by itself. A window is where growth is self-limited, the metal's share of the deposit is within 9 at.% of the film's, the precursor doesn't go on depositing with its residues, and no foreign solid is named. One is named only if it's favoured at the end of every dose (in unlimited growth, of the precursor's), among the elements and the incomplete set of compounds, nearly all binary, that were calculated. The face also has to hold over one atom a nm² of each of its foreign elements, even if only in whole ligands, so a solid may be favoured within a window too. Of several, the one that gains most for each of its atoms is named, though another may be more stable. Where the cycles swing, and no solid passes that test in all of them, one that passes it in over half of them is named. All four functionals put every checked deposition from a halide, a carbonyl or RuO4 too far uphill, by about half of its enthalpy's mean size, so a lack of growth, or etching, may be false even where they agree.", "doubt": "In the model all sites are alike, and each fragment and top has the best place that was found, so on this face every site can act as the step's edge, and the terraces have no paths of their own. As the precursor lands, a ligand already lets go of much of its hold on the metal, so its binding includes that, and its first barriers aren't those of the whole molecule. Whether a search finds such a form is partly chance, and can make similar precursors' binding differ by over 2 eV. The precursor's carbon has no sink in the model's main runs, so any that stays shuts the face, and limits the growth by assumption. A lack of deposition by the precursor alone, or a window's upper end, is therefore no sign that it's stable. In the other limit, if its carbon can also become graphite with no barrier, which may be too easy, the precursor alone first goes on depositing at 375 °C in rev-vdW-DF2. Only bare C atoms and chains become graphite, so any other fragments can jam the face, and delay that by over 100 K.", "rev-vdW-DF2": {"outcomes": {"50 to 550 °C": "no growth of Ir, with solid C favoured", "575 to 650 °C": "unlimited growth, with solid C favoured"}, "°C": [100, 150, 200, 250, 300, 350, 400], "Ir in a cycle": [0, 0.014, 0, 0, 0, 0, 0], "Ir from the precursor alone, with no sink for its carbon": [0, 0.012, 0.007, 0, 0, 0, 0], "Ir from the precursor alone, if its residues can form solids, and its carbon graphite, with no barrier": [0, 0.012, 0.0073, 0, 0.016, 0.016, 7.2], "still_changing_in_the_last_cycle": "175 to 200 °C", "earlier_cycles_that_did_grow_where_the_last_doesn't,_if_ten_or_more": {"200 °C": 32, "225 °C": 10}, "C left in broken ligands by its first dose": [8.6, 8.6, 8.9, 16, 18, 18, 18], "at_400_°C_where_the_cycles_give_no_growth": {"left_on_each_nm2": {"CCHC*": 5.6}, "most_limiting_step": "C2H2* → C2H2(g), in the dose and purge of CH3OH. Its barrier on the bare face is 3.42 eV. Made ten times faster both ways, it raises the growth a few cycles later from 0.00047 to 0.0031, the most of 32 tried that pile up no residue. Over the last 20 of 200 more cycles the mean growth is 0.0032 with that haste, and 0.00047 without."}}, "r²SCAN+rVV10": {"outcomes": {"50 to 650 °C": "no growth of Ir, with solid C favoured"}, "°C": [100, 150, 200, 250, 300, 350, 400], "Ir in a cycle": [0, 0, 0.016, 0, 0, 0, 0], "Ir from the precursor alone, with no sink for its carbon": [0, 0, 0.014, 0, 0, 0, 0], "Ir from the precursor alone, if its residues can form solids, and its carbon graphite, with no barrier": [0, 0, 0.015, 0, 0, 0.023, 5.1], "still_changing_in_the_last_cycle": "200 °C", "earlier_cycles_that_did_grow_where_the_last_doesn't,_if_ten_or_more": {"225 °C": 12}, "C left in broken ligands by its first dose": [9.6, 9.7, 11, 14, 18, 18, 18], "at_400_°C_where_the_cycles_give_no_growth": {"left_on_each_nm2": {"CCHC*": 5.3, "CCHCHCC*": 0.23}}}, "optB88-vdW": {"outcomes": {"50 to 525 °C": "no growth of Ir, with solid C favoured", "550 to 650 °C": "unlimited growth, with solid C favoured"}, "°C": [100, 150, 200, 250, 300, 350, 400], "Ir in a cycle": [0, 0.043, 0, 0, 0, 0, 0], "Ir from the precursor alone, with no sink for its carbon": [0, 0.029, 0.0081, 0, 0, 0, 0], "Ir from the precursor alone, if its residues can form solids, and its carbon graphite, with no barrier": [0, 0.029, 0.0088, 0.025, 0, 22, 16], "still_changing_in_the_last_cycle": "175 to 200 °C", "earlier_cycles_that_did_grow_where_the_last_doesn't,_if_ten_or_more": {"175 °C": 69, "200 °C": 43, "225 °C": 11}, "C left in broken ligands by its first dose": [8.3, 8.3, 8.7, 16, 18, 18, 18], "at_400_°C_where_the_cycles_give_no_growth": {"left_on_each_nm2": {"CCHC*": 4.8, "CCHCHCC*": 0.59, "C2*": 0.15}}}, "RPBE": {"outcomes": {"50 to 650 °C": "no growth of Ir, with solid C favoured"}, "°C": [100, 150, 200, 250, 300, 350, 400], "Ir in a cycle": [0, 0, 0, 0, 0, 0, 0], "Ir from the precursor alone, with no sink for its carbon": [0, 0.027, 0, 0, 0, 0, 0], "Ir from the precursor alone, if its residues can form solids, and its carbon graphite, with no barrier": [0, 0.027, 0, 0, 7.6, 8.9, 18], "earlier_cycles_that_did_grow_where_the_last_doesn't,_if_ten_or_more": {"150 °C": 15, "175 °C": 10}, "where_the_layer_swings_from_cycle_to_cycle_so_that_the_last_ones'_mean_is_given": "550 to 650 °C", "C left in broken ligands by its first dose": [2.6, 3.1, 7.5, 13, 14, 16, 16], "at_400_°C_where_the_cycles_give_no_growth": {"left_on_each_nm2": {"CCHC*": 5.0, "C2*": 0.58}}}, "rev-vdW-DF2, if every adsorbate crowds every other": {"50 to 625 °C": "no growth of Ir, with solid C favoured", "650 °C": "unlimited growth, with solid C favoured"}}, "one_simulated_cycle": {"about": "Cycle 58 of rev-vdW-DF2's simulation at 400 °C, on each nm². Only the largest amounts are given.", "doses": [{"dose": "Ir(CH2CHCHCH2)Cp", "gases_given_off_less_taken_up": {}, "left_after_its_purge": {"CCHC*": 5.6}}, {"dose": "CH3OH", "gases_given_off_less_taken_up": {"H2(g)": 0.0054}, "left_after_its_purge": {"CCHC*": 5.6}}]}, "simulated_window_up_to_400_°C": {"rev-vdW-DF2": "none", "r²SCAN+rVV10": "none", "optB88-vdW": "none", "RPBE": "none", "agreement": "No functional has one.", "rev-vdW-DF2, if every adsorbate crowds every other": "none"}}